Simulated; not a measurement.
{"formula": "Sr3Cu2Zn2As4", "space_group": "P-3m1", "property": "lattice thermal conductivity", "of": {"temperature_K": 300}, "method": {"name": "the phonons' Boltzmann equation with three-phonon, four-phonon and isotope scattering but none by electrons, and wave-like tunnelling between branches, on forces from r²SCAN", "program": "The DFT code, phono3py 4.13 and FourPhonon 1.3, with our own scripts for the force constants", "known_error": "In our test of r²SCAN near 300 K on 44 crystals that are bonded in three dimensions, it lay typically 13% above single crystals' measured values and 50% above polycrystals', and one in ten was off by a factor of 2. None of those was a metal or a magnet, or held hydrogen."}, "notes": ["The crystal is taken as perfectly ordered, and any mixing of its elements on one kind of site, as in a solid solution, would usually lower the conductivity, and greatly if their masses differ widely.", "The conductivity is a mean over directions, for the perfect lattice as it is at 0 K, whether or not that survives to this temperature.", "The force constants were fitted to the forces in 92 randomly displaced supercells, without the long-range forces of Born charges, which need a gap.", "In r²SCAN the crystal has no gap, or one of under 0.1 eV. Heat that electrons carry, which is most of a good metal's, is left out, and so is their scattering of phonons. In our test, InAs, InSb and black phosphorus, whose calculated gaps are under 0.1 eV, came within 13% of their measured conductivities. Cu, TiC and θ-TaN came within 15% of the lattice's part in published calculations that have that scattering, but W was 4 times as high. Al was about 2 to 3.5 times as high as published even without it. TiN, HfN, TaC and NbC, which were checked for their high values, were 4 to 9 times as high as published lattice parts.", "The strongest bonds set the cubic forces' share, which says little of a loosely held atom.", "The carriers' medians are weighted by the heat that each mode carries, and that of the free path needn't be the product of the other two. These medians follow whichever modes still carry the heat, so more scattering can raise them.", "The carriers' speed along a direction is only its part that way, and the figures that name no direction are of the mean.", "Branches are counted from the lowest at each wavevector.", "The phonons' mesh has 675 wavevectors, and a listed mode's share of the heat is that of all its equivalent wavevectors together. The modes nearest Γ also stand for the longer waves that the mesh misses, so their shares, and those of the lowest frequencies, depend on the mesh.", "Tunnelling between branches is in the conductivity, and is left out of the shares of the heat and of the medians.", "An element's sites are numbered in the order in which the structure lists them.", "The heat capacity and the diffusivity too are the vibrations' alone.", "The supercells' electrons are smeared by 0.2 eV, which weakens any anomaly that comes from the Fermi surface.", "Wavevectors q are in the reciprocal axes of the conventional cell."], "caution": "The crystal's structure or ground state is in some doubt; see the notes after the results.", "structure": {"cell": {"a": 4.236, "c": 15.816}, "sites": [["Sr", "1a", 0, 0, 0], ["Sr", "2c", 0, 0, 0.271], ["Cu", "2d", "1/3", "2/3", 0.1364], ["Zn", "2d", "1/3", "2/3", 0.5593], ["As", "2d", "1/3", "2/3", 0.3957], ["As", "2d", "1/3", "2/3", 0.8645]], "relaxed_in": "r²SCAN", "starting_structure": "a calculated one from the Open Quantum Materials Database"}, "values": {"conductivity_W_per_m_K": 4.2, "conductivity_by_axis_W_per_m_K": {"a": 5.1, "b": 5.1, "c": 2.3}, "isotopically_pure_conductivity_W_per_m_K": 4.2, "conductivity_in_100_nm_grains_W_per_m_K": 2.9, "conductivity_by_axis_within_one_100_nm_grain_W_per_m_K": {"a": 3.7, "b": 3.7, "c": 1.3}, "frequency_below_which_heat_is_carried_in_100_nm_grains_cm-1": {"50%": 65, "90%": 135}, "percent_of_heat_by_the_lowest_three_branches_in_100_nm_grains": 43, "lattice_thermal_diffusivity_mm2_per_s": 2.4, "isochoric_heat_capacity_MJ_per_m3_K": 1.78, "heat_carriers": {"median_free_path_nm": 33, "median_speed_km_per_s": 2.3, "median_lifetime_ps": 14, "percent_of_heat_capacity_that_carries_half_the_heat": 1.4}, "heat_carriers_along_the_best_direction": {"median_speed_km_per_s": 1.7, "median_lifetime_ps": 11, "percent_of_heat_capacity_that_carries_half_the_heat": 1.2}, "heat_carriers_along_the_worst_direction": {"median_speed_km_per_s": 1.8, "median_lifetime_ps": 27, "percent_of_heat_capacity_that_carries_half_the_heat": 0.2}, "frequency_below_which_heat_is_carried_cm-1": {"50%": 54, "90%": 122}, "percent_of_heat_by_frequency_cm-1": {"0 to 20": 6, "20 to 40": 29, "40 to 60": 23, "60 to 80": 17, "80 to 100": 10, "100 to 120": 5, "120 to 140": 5, "140 to 160": 4, "over 160": 2}, "percent_of_heat_by_branch": {"1": 17, "2": 17, "3": 19, "4": 10, "5": 10, "6": 3, "7 to 33": 23}, "modes_that_carry_the_most_heat": [{"branch": 3, "at": "q = (1/15, 0, 0)", "equivalent_wavevectors": 6, "frequency_cm-1": 30, "speed_km_per_s": 4.8, "lifetime_ps": 49, "percent_of_heat": 6.9}, {"branch": 2, "at": "q = (1/15, 0, 0)", "equivalent_wavevectors": 6, "frequency_cm-1": 18, "speed_km_per_s": 2.9, "lifetime_ps": 57, "percent_of_heat": 2.9}, {"branch": 3, "at": "q = (0, 0, 1/3)", "equivalent_wavevectors": 2, "frequency_cm-1": 29, "speed_km_per_s": 4.1, "lifetime_ps": 60, "percent_of_heat": 2.8}, {"branch": 5, "at": "q = (1/15, 1/15, 1/3)", "equivalent_wavevectors": 12, "frequency_cm-1": 56, "speed_km_per_s": 4.2, "lifetime_ps": 17, "percent_of_heat": 2.8}, {"branch": 4, "at": "q = (1/15, 0, 1/3)", "equivalent_wavevectors": 6, "frequency_cm-1": 39, "speed_km_per_s": 3.6, "lifetime_ps": 32, "percent_of_heat": 2.6}, {"branch": 2, "at": "q = (0, 1/15, 1/3)", "equivalent_wavevectors": 6, "frequency_cm-1": 25, "speed_km_per_s": 2.6, "lifetime_ps": 60, "percent_of_heat": 2.5}, {"branch": 1, "at": "q = (1/15, 0, 1/3)", "equivalent_wavevectors": 6, "frequency_cm-1": 25, "speed_km_per_s": 2.6, "lifetime_ps": 58, "percent_of_heat": 2.4}, {"branch": 1, "at": "q = (1/15, 0, 0)", "equivalent_wavevectors": 6, "frequency_cm-1": 15, "speed_km_per_s": 2.5, "lifetime_ps": 43, "percent_of_heat": 1.7}], "heat_capacity_weighted_anharmonic_linewidth_percent_of_frequency": 1.6, "cubic_forces_at_classical_thermal_displacements_percent_of_harmonic": 22, "four_phonon_percent_of_heat_carrying_phonons_scattering": 6, "tunnelling_percent_of_conductivity": 3}, "ground_state": {"method": "r²SCAN", "program": "dft", "energy_above_hull_meV_per_atom": 0, "magnetic_order": "none"}, "notes_on_the_results": {"notes": ["The conductivity would be 7% higher without four-phonon scattering, and 1% lower in the relaxation-time approximation.", "Our own correction for the longest sound waves, which phono3py's mesh samples poorly, gives 11% of the conductivity.", "The grains' walls are taken to scatter every phonon. The conductivity in grains includes 0.14 W/(m K) of tunnelling, which was calculated again with the walls' scattering added to the modes' widths. The values by axis within one grain include tunnelling.", "Tunnelling isn't calculated again for the mean values without four-phonon scattering and with one isotope of each element, but is held at 0.14 W/(m K).", "By the fitted force constants, the lowest optical mode at Γ is 42 cm⁻¹, moving the atoms mostly perpendicular to c, with 40% of its kinetic energy on As (30% on As1), 28% on Sr (28% on Sr2) and 23% on Zn; and the lowest mode of the waves that double the cell, at A, is 22 cm⁻¹, moving the atoms mostly perpendicular to c, with 36% of its kinetic energy on Sr (20% on Sr2 and 16% on Sr1), 35% on As (25% on As2 and 11% on As1) and 21% on Cu. Under 40 cm⁻¹ the fit can be off by tens of cm⁻¹, and can hide a weak instability. A mode can be low because its atoms are heavy, so these shares needn't show which atom is held most loosely.", "A separate calculation of its harmonic spectrum, by frozen waves, found no imaginary mode at its own wavevectors.", "The remaining notes are on the crystal's structure and ground state.", "The ground state's bands, in r²SCAN, touch or overlap only slightly, and that functional can close a real gap."]}, "run_times": {"this_property": ["Drawing of randomly displaced supercells: 1 s on 4 vCPUs (AMD EPYC).", "r²SCAN single point, 96 runs: from 20 s (33 atoms, 32 k-points) to 1.8 min (55 atoms, 48 k-points) on 16 vCPUs, summing to 68 min.", "phono3py and FourPhonon, phonon Boltzmann transport with three-phonon scattering and randomly sampled four-phonon processes, after a fit of force constants to given forces (11 atoms, 675 three-phonon q-points): 1.9 min on 16 vCPUs (Intel Xeon).", "Together these used 19 vCPU-hours."]}}